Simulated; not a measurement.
{"formula": "Ba2MnAlS5", "space_group": "Cmc2_1", "property": "electric field gradients and quadrupole couplings", "method": {"name": "r²SCAN+rVV10", "program": "dft", "known_error": "In our tests on 74 crystals, none a known magnet or with a U, 83 quadrupole couplings lay typically 10% from the measured ones, but small ones can be far off, and in four salts with nearly degenerate d orbitals Fe's Mössbauer splittings were mostly 1.6 to 3 times too large."}, "notes": ["The gradients are for atoms at rest. Vzz is the tensor's principal value of largest size. A coupling is the size of eQVzz/h, for the isotope's tabulated quadrupole moment Q (Stone, IAEA, INDC(NDS)-0833, 2021). A site's number counts its element's sites in the structure's order.", "The gradients are those of the magnetic state, whose order, uneven filling of the orbitals or slight distortion can give a site a gradient or an asymmetry that the structure's symmetry forbids. Where it makes a site's atoms differ, the largest is given. An NQR line leaves out the hyperfine field of that order, which would split it.", "The remaining notes are on the crystal's structure and ground state.", "r²SCAN+rVV10 can choose the wrong magnetic order, or give one to a crystal that really has none."], "caution": "Some of these results are doubtful; see the notes after them.", "values": {"sites": {"Ba1": {"Vzz_1e21_V_per_m2": -11.3, "asymmetry": 0.22, "isotope": "137Ba", "quadrupole_coupling_size_MHz": 64.6, "highest_NQR_line_MHz": 32.6}, "Ba2": {"Vzz_1e21_V_per_m2": -1.93, "asymmetry": 0.92, "isotope": "137Ba", "quadrupole_coupling_size_MHz": 11.0, "highest_NQR_line_MHz": 6.23}, "Mn": {"Vzz_1e21_V_per_m2": 2.88, "asymmetry": 0.73, "isotope": "55Mn", "quadrupole_coupling_size_MHz": 23.0, "highest_NQR_line_MHz": 6.37}, "Al": {"Vzz_1e21_V_per_m2": -1.65, "asymmetry": 0.03, "Vzz_axis": "at 22° to its shortest bond (to S)", "isotope": "27Al", "quadrupole_coupling_size_MHz": 5.84, "highest_NQR_line_MHz": 1.75}, "S1": {"Vzz_1e21_V_per_m2": -5.94, "asymmetry": 0.66, "isotope": "33S", "quadrupole_coupling_size_MHz": 9.96, "highest_NQR_line_MHz": 5.33}, "S2": {"Vzz_1e21_V_per_m2": -7.22, "asymmetry": 0.9, "isotope": "33S", "quadrupole_coupling_size_MHz": 12.1, "highest_NQR_line_MHz": 6.82}, "S3": {"Vzz_1e21_V_per_m2": -2.23, "asymmetry": 0.06, "isotope": "33S", "quadrupole_coupling_size_MHz": 3.75, "highest_NQR_line_MHz": 1.88}, "S4": {"Vzz_1e21_V_per_m2": 11.1, "asymmetry": 0.27, "isotope": "33S", "quadrupole_coupling_size_MHz": 18.6, "highest_NQR_line_MHz": 9.4}, "S5": {"Vzz_1e21_V_per_m2": 5.69, "asymmetry": 0.3, "isotope": "33S", "quadrupole_coupling_size_MHz": 9.54, "highest_NQR_line_MHz": 4.84}}}, "structure": {"cell": {"a": 3.962, "b": 17.567, "c": 12.552}, "sites": [["Ba", "4a", 0, 0.119, 0], ["Ba", "4a", 0, 0.137, 0.3768], ["Mn", "4a", 0, 0.2094, 0.6622], ["Al", "4a", 0, 0.4297, 0.2504], ["S", "4a", 0, 0.0652, 0.6504], ["S", "4a", 0, 0.291, 0.0434], ["S", "4a", 0, 0.3105, 0.3117], ["S", "4a", 0, 0.3391, 0.6835], ["S", "4a", 0, 0.5015, 0.3937]], "relaxed_in": "r²SCAN+rVV10", "starting_structure": "a calculated one from the Alexandria database"}, "ground_state": {"method": "r²SCAN+rVV10", "program": "dft", "energy_above_hull_meV_per_atom": 82, "magnetic_order": "antiferromagnetic"}, "notes_on_the_results": {"notes": ["Among the atoms of Al, Vzz lies along 2 different directions.", "By Löwdin's projections, Al's p orbital along the axis of Vzz holds 0.57 electrons, and the two across it 0.54 each on average. These counts move charge from anions to cations, so they compare only between sites with like neighbours, and to about 0.03 electron. In our tests an imbalance of under 0.2 electron followed the gradient poorly.", "Where the asymmetry is near 1, Vzz's sign and axis say little.", "The remaining notes are on the crystal's structure and ground state.", "Calculated moments can open a gap as narrow as this crystal's in one that is really a metal, as r²SCAN's do in TaSe₂, though a real gap may also be wider."]}, "run_times": {"this_property": ["r²SCAN+rVV10 single point with electric field gradients (18 atoms, 120 k-points, spin-polarised): 51 s on 16 vCPUs (AMD EPYC).", "r²SCAN+rVV10 single point (18 atoms, 120 k-points, spin-polarised): 1.7 min on 16 vCPUs (Intel Xeon).", "Together these used 40 vCPU-minutes."]}}